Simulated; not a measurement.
{"fragment": "TaH(NH2)Cp2", "formula": "TaC10H13N", "abbreviations": {"Cp": "cyclopentadienyl, C5H5"}, "face": "ε-TaN(10-11)", "about": "Part of a network of reactions for the thermal atomic layer deposition of TaN on itself. The slab was cut from the crystal at rev-vdW-DF2's lattice (a = 5.210, c = 2.913 Å), and is 9.2 Å thick, with its lowest 58% of atoms held and N outermost. In rev-vdW-DF2 it had the lowest surface energy of 12 endings with the film's own formula, of 4 low-index faces that aren't polar, each in its smallest cell. In rev-vdW-DF2's tests of this slab with Cl, CO and an adatom, a finer k-mesh than the energies' moved an energy of adsorption by up to 0.02 eV (0.7%), a wider cell (where the site was the same) by 0.006 eV (0.3%), and more held layers by 0.03 eV (1.1%), where the percentages are of those energies' mean size. Vibrations are taken on a rigid slab, so by the reduced mass the stretch of a bond to one of its N, other than H's, can be a quarter or more too low. The film is taken to be this form of the crystal, though it may grow in another, or be amorphous.", "method": "Plane-wave PAW DFT. rev-vdW-DF2 made the structures and vibrations, from starts that learned potentials proposed, and r²SCAN+rVV10, optB88-vdW and RPBE are single points on those structures. optB88-vdW is close kin to rev-vdW-DF2, so their agreement shows little, and RPBE has no dispersion, so it binds large fragments too weakly. A star marks what is adsorbed. Each fragment is alone in its cell on a clean face, where a film that grows is crowded and rough. Energies are electronic, with no zero-point energy unless they say so. The slab is Ta84N84, with its lowest 98 atoms held, in a cell of 1.96 nm² by 27.5 Å, with a dipole correction. Its k-mesh is 2×2 shifted for structures and 2×2 shifted for energies, which are extrapolated from a Gaussian smearing of 0.2 eV. Each energy had a search for lower electronic states. rev-vdW-DF2's also tested for a magnet, and the other methods have spin only where it found one. Free molecules and solids were relaxed in rev-vdW-DF2 too, in cells and meshes of their own, and each method has one cutoff for them and the slab. Atoms count as bonded within 1.22 times the sum of their covalent radii plus 0.1 Å, and hollows of different stacking aren't told apart. Wavenumbers are with the slab held still, so by the reduced mass the stretch of a bond to one of its atoms is too low, by up to about half where that atom is much the lighter.", "search": "The learned potential PET-MAD relaxed 112 starts, which were made by docking it at random sites. It then tried 96 changes to the lowest. Another learned potential relaxed 144 more starts. DFT relaxed 4 of the proposed structures.", "known_errors": ["Against 9 binding energies of H, O and small molecules on Ru, Rh and Ir, derived from measurements, the mean absolute error was 0.33 eV (29% of the mean size) in rev-vdW-DF2, 0.49 (43%) in r²SCAN+rVV10, 0.33 (29%) in optB88-vdW and 0.29 (25%) in RPBE. In rev-vdW-DF2, all of them were too strong. RPBE's error is mostly that of NH₃ and two alkanes, which it binds too weakly or not at all. In rev-vdW-DF2, 7 differences between them of over 0.2 eV (0.61 on average) were 25% off, and 100% had the right sign. So rev-vdW-DF2 missed our pass mark (0.2 eV and 25%, with differences under 50% off and 85% right in sign). Trends between faces are barely tested. No measured case had a halogen, a precursor or a large ligand, or was on Mo or a compound.", "In all 26 whole reactions that were checked against tabulated enthalpies (of metal halides, carbonyls and RuO₄), all four methods put the way from the gaseous precursor to the film too far uphill, by a mean 1.6 to 1.9 eV a molecule (47% to 57% of the mean size). Their spread doesn't show this error, and how it's shared among the steps is unknown.", "A random 75 early fragments were searched again, about three times as hard and from another seed. In rev-vdW-DF2 that found a state over 0.1 eV lower (3% of a mean formation energy) in 6 of them, by at most 0.8 eV. The larger ones among them had had about 50 to 65 starts on PET-MAD, where later ones have 112."], "first_starts_that_became_something_else_on_PET-MAD": {"Ta(NH2)Cp2* + H*": 20, "TaH(cyclo[CCHCHCHCH])(NH2)(Cp)* + H*": 7, "TaHCp2* + NH2*": 4, "TaCp2* + NH2* + H*": 2, "others": 5}, "formation_energy_eV": {"reaction": "Ta(solid) + 10 CH4(g) + NH3(g) → TaH(NH2)Cp2* + 15 H2(g)", "rev-vdW-DF2": 6.64, "r²SCAN+rVV10": 7.53, "optB88-vdW": 6.57, "RPBE": 11.02, "range": "4.45 eV, 56% of their mean size (0.96 eV without RPBE)", "signs": "agree"}, "in_rev-vdW-DF2": {"bonded": "Ta to 2 N and 4 Ta; C to 1 Ta (×3); C to 2 Ta; H to 2 Ta; N to 2 Ta", "bonds_to_the_slab_Å": {"Ta1–N(s)": [2.07, 2.21], "Ta1–Ta(s)": [3.0, 3.0, 3.17, 3.59], "C6–Ta(s)": [2.64], "C14–Ta(s)": [2.23], "C16–Ta(s)": [2.34, 2.52], "C18–Ta(s)": [2.38], "H22–Ta(s)": [2.05, 2.13], "N23–Ta(s)": [2.33, 2.36]}, "own_bonds_Å": {"Ta1–C2": 2.49, "Ta1–C4": 2.37, "C2–C4": 1.42, "Ta1–C6": 2.31, "C4–C6": 1.46, "Ta1–C8": 2.37, "C6–C8": 1.46, "Ta1–C10": 2.46, "C2–C10": 1.41, "C8–C10": 1.43, "C12–C14": 1.46, "C14–C16": 1.54, "C16–C18": 1.53, "Ta1–C20": 2.69, "C12–C20": 1.39, "C18–C20": 1.47, "Ta1–H22": 1.96, "Ta1–N23": 2.4}, "bader_charge_e": -1.01, "bader_charges_e": {"Ta1": 1.86, "C2": -0.11, "C4": -0.17, "C6": -0.34, "C8": -0.23, "C10": -0.15, "C12": -0.08, "C14": -0.31, "C16": -0.46, "C18": -0.22, "C20": -0.14, "N23": -1.33}, "work_function_eV": {"clean": 4.27, "with_it": 3.61}, "d_band_centre_of_the_bonded_atoms_when_clean_eV": 0.92, "largest_move_of_a_slab_atom_Å": 0.23, "wavenumbers_cm-1": "81 90 107 121 141 144 148 168 211 267 271 282 292 316 324 328 345 358 523 532 558 569 581 659 714 724 733 758 778 787 793 801 819 828 836 848 873 882 905 911 940 960 964 972 993 1018 1026 1052 1060 1072 1088 1116 1207 1211 1232 1251 1275 1317 1343 1397 1414 1423 1445 2892 2959 2975 2988 3074 3078 3115 3131 3148 3164 3296 3396", "poses_and_their_eV_above_it_on_the_structures_mesh": [["Ta to 2 N and 4 Ta; C to 1 Ta (×3); C to 2 Ta; H to 2 Ta; N to 2 Ta", 0.0], ["Ta to 1 N and 2 Ta; C to 2 Ta; H to 1 Ta; C to 1 Ta; H to 2 Ta; N to 1 Ta", 0.13], ["Ta to 1 N and 2 Ta; C to 1 Ta (×3); C to 2 Ta; H to 2 Ta; N to 1 Ta", 0.28]], "structure_Å": "Ta1 0.00 0.00 1.21; C2 0.12 0.51 3.64; H3 0.19 -0.27 4.39; C4 1.21 1.08 2.93; H5 2.27 0.89 3.10; C6 0.69 2.06 1.99; H7 1.24 2.95 1.67; C8 -0.77 2.03 2.14; H9 -1.45 2.79 1.75; C10 -1.08 1.06 3.15; H11 -2.07 0.81 3.51; C12 0.12 -2.65 2.59; H13 -0.63 -2.46 3.37; C14 0.03 -3.78 1.68; H15 -0.41 -4.71 2.07; C16 1.40 -3.85 0.98; H17 1.95 -4.79 1.19; C18 2.15 -2.58 1.40; H19 3.20 -2.74 1.67; C20 1.32 -1.98 2.45; H21 1.75 -1.32 3.20; H22 1.87 0.05 0.62; N23 -2.31 -0.54 0.82; H24 -2.56 0.27 1.41; H25 -2.48 -1.41 1.34; Ta(s) -1.36 -0.93 -1.30; Ta(s) -1.78 2.32 -0.88; Ta(s) 2.03 -1.50 -0.71; N(s) -0.32 0.91 -0.79; Ta(s) 1.66 1.87 -0.46; N(s) 0.09 -1.65 -0.04; Ta(s) -0.38 -3.62 -0.51; Ta(s) 2.35 -4.67 -1.21; Ta(s) -4.10 0.07 -0.54"}, "notes_on_the_results": {"doubts": ["It has a ring that lies on the slab, and holds its Ta by only one carbon, so it's well on the way to splitting."]}, "run_times": ["a search for a fragment's poses with the learned potential PET-MAD (193 atoms): 4,004 s on 16 vCPUs (Intel Xeon).", "relaxations with a learned potential, and not DFT (193 atoms): 40 s on one shared H100.", "rev-vdW-DF2 relaxation of a slab, 5 runs (168 to 193 atoms): 202 to 3,536 s each on 16 vCPUs (Intel Xeon).", "a run of the DFT code that needed more memory, 2 runs (168 to 193 atoms): 312 to 333 s each on 16 vCPUs (AMD EPYC).", "rev-vdW-DF2 single point on a slab, with a search for lower electronic states, 2 runs (168 to 193 atoms): 890 to 933 s each on 32 vCPUs (AMD EPYC, Intel Xeon).", "r²SCAN+rVV10 single point on a slab, with a search for lower electronic states, 2 runs (168 to 193 atoms): 763 to 1,000 s each on 16 vCPUs (Intel Xeon).", "optB88-vdW single point on a slab, with a search for lower electronic states, 2 runs (168 to 193 atoms): 411 to 496 s each on 16 vCPUs (Intel Xeon).", "RPBE single point on a slab, with a search for lower electronic states, 2 runs (168 to 193 atoms): 214 to 431 s each on 16 vCPUs (Intel Xeon).", "rev-vdW-DF2 single point on a slab, with a search for lower electronic states (168 atoms): 192 s on 16 vCPUs (AMD EPYC).", "rev-vdW-DF2 force constants of an adsorbate by finite differences in the DFT code, 5 runs (193 atoms): 2,892 to 4,326 s each on 16 vCPUs (AMD EPYC, Intel Xeon)."]}